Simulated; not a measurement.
{"formula": "PbAc3Te2", "space_group": "Immm", "property": "relaxed structure and formation energy", "method": {"name": "r²SCAN+rVV10", "program": "dft", "known_error": "On compounds with a large volume per atom in our tests, it missed measured formation enthalpies by 0.06 eV per atom and volumes by 1.7% on average."}, "notes": ["A learned potential took the relaxation's first steps, and DFT finished it. No distortion of lower symmetry was looked for, except any that an order of spins or orbitals brings, so the crystal may be unstable against one.", "The values with spin–orbit coupling rest on a further run, with no atom moved. All the others leave it out.", "The hull is built from a list of measured and predicted phases of these elements, in the same method. Most of those were relaxed by a learned potential and then loosely by DFT, which in a few left the potential's cell as it was.", "Without spin–orbit coupling, which lowers free atoms of Tl, Pb, Bi and Po, the cohesive energy is too high.", "The states at the Fermi level are averaged over about 0.1 eV.", "A label such as Ac1 counts that element's sites, in the structure's order.", "The formation energy is relative to fcc Pb, fcc Ac and trigonal Te.", "Actinium has no stable isotope, so this crystal is radioactive."], "values": {"formation_energy_eV_per_atom": -1.521, "energy_above_hull_meV_per_atom": 0, "cohesive_energy_eV_per_atom": 4.79, "band_gap_eV": 0.0, "states_at_fermi_level_per_eV_per_atom": 0.34, "unenhanced_sommerfeld_coefficient_mJ_per_K2_per_mol_of_atoms": 0.8, "density_g_per_cm3": 8.2, "volume_Å3_per_atom": 38.59, "magnetic_order": "none", "formation_energy_with_spin_orbit_eV_per_atom": -1.527, "band_gap_with_spin_orbit_eV": 0.0, "states_at_fermi_level_with_spin_orbit_per_eV_per_atom": 0.35, "dimensions_of_bonding": 3, "is_polar": false, "nearest_neighbours_Å": {"Pb–Ac": 3.33, "Ac–Te": 3.37}, "neighbours": {"Pb": "6 Ac (4 at 3.33 and 2 at 3.37 Å) [octahedron]", "Ac1": "2 Pb at 3.37 Å and 4 Te at 3.40 Å", "Ac2": "2 Pb at 3.33 Å and 4 Te (2 at 3.37 and 2 at 3.43 Å)", "Te": "6 Ac (2 at 3.37, 2 at 3.40 and 2 at 3.43 Å) [TeAc₆ octahedron]"}, "lowest_mixture_of_other_formulas": [{"formula": "PbAc4Te3", "space_group": "Cmmm", "share_of_atoms": 0.667, "formation_energy_eV_per_atom": -1.584, "structure_is_from": "Alexandria"}, {"formula": "Ac2PbTe", "space_group": "Pmmn", "share_of_atoms": 0.333, "formation_energy_eV_per_atom": -1.336, "structure_is_from": "Alexandria"}], "energy_above_that_mixture_meV_per_atom": -19}, "structure": {"cell": {"a": 4.807, "b": 6.739, "c": 14.293}, "sites": [["Pb", "2a", 0, 0, 0], ["Ac", "2d", 0.5, 0, 0.5], ["Ac", "4j", 0.5, 0, 0.1608], ["Te", "4i", 0, 0, 0.332]], "relaxed_in": "r²SCAN+rVV10", "before_relaxation": {"source": "a calculated one from the Alexandria database", "space_group": "Immm", "cell": {"a": 4.835, "b": 6.765, "c": 14.311}, "sites": [["Pb", "2a", 0, 0, 0], ["Ac", "2d", 0.5, 0, 0.5], ["Ac", "4j", 0.5, 0, 0.1621], ["Te", "4i", 0, 0, 0.3324]]}}, "notes_on_the_results": {"notes": ["Through its 4 Te, Ac1 shares edges with 4 Ac, and corners with 12 Ac (Ac–Te–Ac 89 to 179°). Through its 4 Te, Ac2 shares edges with 5 Ac, and corners with 10 Ac (Ac–Te–Ac 89 to 179°). That count leaves out Pb.", "Another structure of this formula, one from Alexandria in space group C2/c, lies 1 meV per atom below the crystal, which counts as a tie, and has nearly the same volume.", "No lower state came from starting with parallel spins."]}, "run_times": {"relaxation_and_ground_state": ["The learned potential PET-MAD, first guess at the structure, which DFT may not use (6 atoms): 17 s on 4 vCPUs (AMD EPYC).", "r²SCAN+rVV10 single point, 4 runs (6 atoms): from 26 s (144 k-points, light settings) to 91 s (48 k-points, spin-polarised) on 4 vCPUs (Intel Xeon), summing to 4.5 min.", "r²SCAN+rVV10 relaxation, 2 runs (6 atoms): 57 s (432 k-points, 5 steps) and 67 s (160 k-points, 8 steps) on 16 vCPUs (Intel Xeon).", "r²SCAN+rVV10 single point with band energies (6 atoms, 192 k-points, bands at 175 k-points): 24 s on 16 vCPUs (Intel Xeon).", "r²SCAN+rVV10 single point with density of states (6 atoms, 72 k-points, 576-point k-mesh for the density of states): 58 s on 4 vCPUs (Intel Xeon).", "r²SCAN+rVV10+SOC single point with density of states (6 atoms, 72 k-points, 576-point k-mesh for the density of states): 1.9 min on 16 vCPUs (Intel Xeon).", "Together these used 94 vCPU-minutes."]}}